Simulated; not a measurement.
{"property": "adsorption energy", "adsorbate": "N2O", "adsorbate_name": "nitrous oxide", "adsorbate_formula": "N2O", "surface": "bare Ru(0001)", "series": ["Adsorption of oxidants on bare Ru(0001), changing the oxidant", "Adsorption of N2O on the close-packed faces of bare metals, changing the metal", "Adsorption of N2O on the metals, nitrides and oxides that meet in selective deposition, changing the surface", "Adsorption of N2O on Ru(0001), changing how the surface is ended"], "definition": "The energy of the slab with one adsorbate, less those of the relaxed clean slab and the free adsorbate, so that a negative one means binding. It has no zero-point, thermal or spin–orbit term.", "method": "Plane-wave PAW DFT, with a dipole correction and Gaussian smearing of 0.2 eV, extrapolated to none. r²SCAN+rVV10 relaxed the slabs at a cutoff of 570 eV with a shifted 2×2 mesh, and their energies are single points with a shifted 3×3 mesh. rev-vdW-DF2 and vdW-DF2 each relaxed the lowest structure and its references again, with no search of its own (so a looser form may be lower in it) and with the slab scaled to its own lattice, at 510 eV (570 for vdW-DF2). The free adsorbate is in a box, at Γ with 0.01 eV of smearing. The DFT code's cutoffs are the middle of a smooth edge, and its single points have its search for lower electronic states. The slab's runs have no spin.", "slab": "The slab was cut from the bulk crystal, with 4 atomic layers. The lowest 2 are held at the bulk's places. Its cell has 64 Ru, and one adsorbate on one side, which is 0.99 per nm².", "search": "The learned potential PET-MAD with D3 and another learned potential proposed poses from 208 starts and 24 further moves. DFT took a few steps in 11 trials, and went on to relax 4. The search was for the whole molecule, and didn't look for its reactions, whose products may lie much lower. Starts were put in contact, so a barrier may lie between the gas and a structure here.", "known_errors": "Against 16 measured energies of NH₃ and small organic molecules on Cu, Ag, Au and Pt, r²SCAN+rVV10 failed our check. It missed them by 0.22 eV on average (31% of their mean), always binding too strongly, and changes between like cases by 0.22 eV (42%). The other methods' errors in the energies were 11% in rev-vdW-DF2, 34% in vdW-DF2 and 55% in RPBE (4 cases). Against the RPA on its own structures, on Cu, Ru, Mo and TiN, r²SCAN+rVV10 bound molecules more strongly by 0.42 eV on average (44%, in 38 cases), and atoms and radicals by 0.45 eV (12%, in 17). rev-vdW-DF2 did so by 21% and 13%. In 70 random cases, two searches that were at least as thorough as this one differed by over 0.05 eV in five (by up to 1.2 eV, or about 50%), and in a sixth only one of them found a minimum with the molecule whole. So a lower structure is missed in a few per cent or more. In 25 cases, 1.3 to 2 times the area moved the energy by 0.02 eV on average (1%), and 0.19 at most. On ten metallic faces two more held layers moved CO's and O's energies by 0.06 eV on average (2%), and by 0.13 at most.", "adsorption_energy_eV": {"r²SCAN+rVV10": -1.41, "rev-vdW-DF2": -1.24, "vdW-DF2": -0.55}, "agreement": "The 3 functionals agree on the sign. They span 0.86 eV, or 61% of r²SCAN+rVV10's value.", "lower_product_from_another_start": {"about": "So in r²SCAN+rVV10 the whole adsorbate is at best metastable. The barrier to this wasn't calculated and may be high, and other products may lie lower.", "binding": "It is split into N2 (bonded to the surface's Ru) and O (bonded to the surface's Ru). Within the adsorbate 1 N–O bond opened.", "energy_from_the_same_zero_eV": {"r²SCAN+rVV10": -4.36, "rev-vdW-DF2": -4.03, "vdW-DF2": -4.04}}, "log10_of_the_desorption_rate_per_s": {"about": "Only an estimate, which takes the binding energy for the barrier. Its prefactor of 1e16 per second is assumed, and could be off by two or three powers of ten. Each 0.1 eV of error in the energy is about another, and r²SCAN+rVV10 mostly binds too strongly, so the true rate is probably higher, and may lie outside the range. A reaction may come first.", "150 °C": {"r²SCAN+rVV10": -1, "range_over_the_functionals": [-1, 9]}, "300 °C": {"r²SCAN+rVV10": 4, "range_over_the_functionals": [4, 11]}}, "in_r²SCAN+rVV10": {"geometry": {"about": "A bond here is a distance within 0.4 Å of the sum of two covalent radii, or 0.3 Å with H.", "binding": "1 of its N is bonded to 3 Ru of the surface; its O is bonded to 1 Ru of the surface; 1 of its N is bonded to 1 Ru of the surface.", "bonds_to_the_surface": {"adsorbate N (which had bonds to 1 N) to surface Ru": {"ang": [1.99, 2.09, 2.09], "bond_index_ICOBI": [0.58, 0.37, 0.44]}, "adsorbate O (which had bonds to 1 N) to surface Ru": {"ang": [2.06], "bond_index_ICOBI": [0.44]}, "adsorbate N (which had bonds to 1 N and 1 O) to surface Ru": {"ang": [2.13], "bond_index_ICOBI": [0.4]}}, "height_of_its_lowest_N_over_the_outermost_Ru_ang": 1.28, "its_most_changed_bonds_free_and_adsorbed_ang": {"N–N": [[1.126, 1.362]], "N–O": [[1.179, 1.366]]}, "angles_free_and_adsorbed_deg": {"at its bonded N": [[180.0], [111.1]]}, "largest_move_in_the_slab_but_for_H_ang": {"Ru": 0.12}, "shortest_distance_to_its_periodic_images_ang": 8.89}, "parts_of_the_energy_eV": {"straining_the_slab": 0.27, "straining_the_adsorbate": 4.95, "joining_the_two_in_those_shapes": -6.63}, "rVV10's_term_within_the_whole_eV": -0.3, "bader_charges_e": {"net_on_the_adsorbate's_atoms": -1.22, "at_its_closest_bonds_before_and_after": {"adsorbate N (which had bonds to 1 N)": [0.19, -0.65], "adsorbate O (which had bonds to 1 N)": [-0.36, -0.61], "adsorbate N (which had bonds to 1 N and 1 O)": [0.17, 0.04], "surface Ru": [-0.06, 0.23]}}, "dipole_of_the_free_adsorbate_debye": 0.12, "work_function_clean_and_covered_eV": [5.15, 5.49], "d_band_centre_of_the_clean_site_from_the_fermi_level_eV": {"Ru": -1.59}, "vibrations": {"about": "Harmonic and unscaled. The slab is fixed but for atoms bonded to the adsorbate (unless 6.5 or more times as heavy as their partner), so some modes are partly the slab's. The zero-point change is with all of it fixed. The adsorbed list has only modes with over 12% of their kinetic energy on the adsorbate. Modes against the surface are rough, and those under 100 cm⁻¹ aren't listed.", "free_per_cm": [2343, 1338, 617, 616], "adsorbed_per_cm": [889, 734, 696, 465, 443, 366, 307, 223, 165, 140, 133], "change_of_zero_point_energy_on_adsorption_eV": -0.04}, "other_relaxed_structures": [{"binding": "1 of its N is bonded to 3 Ru of the surface; its O is bonded to 1 Ru of the surface; 1 of its N is bonded to 1 Ru of the surface.", "closest_bonds": ["adsorbate N (which had bonds to 1 N) to surface Ru, 1.98 Å", "adsorbate O (which had bonds to 1 N) to surface Ru, 2.04 Å"], "energy_from_the_same_zero_eV": -1.27}, {"binding": "1 of its N is bonded to 1 Ru of the surface; 1 of its N is bonded to 3 Ru of the surface.", "closest_bonds": ["adsorbate N (which had bonds to 1 N and 1 O) to surface Ru, 1.94 Å", "adsorbate N (which had bonds to 1 N) to surface Ru, 1.99 Å"], "energy_from_the_same_zero_eV": -1.22}], "structure": {"about": "In Å, from the slab's nearest atom, with z along the outward normal.", "cell_ang": [[10.788, 0.0, 0.0], [-5.394, 9.343, 0.0], [0.0, 0.0, 23.0]], "adsorbate": ["N 0.11 -1.52 1.28", "N 1.25 -1.77 1.97", "O 2.08 -0.68 1.97"], "nearest_atoms_of_the_slab": ["Ru 0.00 0.00 0.00", "Ru 2.69 -0.15 0.08", "Ru 1.41 -2.50 -0.03", "Ru -1.33 -2.47 0.09", "Ru 4.10 -2.48 -0.02", "Ru 0.02 -1.68 -2.10", "Ru -2.73 -0.10 -0.02", "Ru 0.01 -4.85 -0.02", "Ru 1.36 2.24 -0.02", "Ru 2.71 -4.81 -0.03"]}}, "as_the_other_functionals_relaxed_it": {"rev-vdW-DF2": {"lattice_longer_by_percent": 0.5, "bond_from_its_N_to_Ru_ang": 1.99}, "vdW-DF2": {"lattice_longer_by_percent": 3.6, "bond_from_its_N_to_Ru_ang": 2.05}}, "orbital_levels_from_the_vacuum_eV": {"about": "An empty level within 1.2 eV of the vacuum is left out.", "r²SCAN+rVV10": {"free_adsorbate": {"highest_filled": -8.64, "lowest_empty": -1.22}}}, "runs_below": "They are those on the slab with its adsorbate, and any that ran out of memory. The references' had like inputs, and are left out with their warnings. The first steps were stopped after six on purpose, which the DFT code can call a failure.", "run_times": ["relaxations with a learned potential, and not DFT (67 atoms): 21 s on one shared H100.", "search for poses with the learned potential PET-MAD-S 1.6.0 and D3 (67 atoms): 616 s on 16 vCPUs (AMD EPYC).", "r²SCAN+rVV10 first steps from several poses in the DFT code, 4 runs (67 atoms): 160 to 599 s each on 8 vCPUs (AMD EPYC).", "r²SCAN+rVV10 relaxation, 2 runs (67 atoms): 149 to 401 s each on 8 vCPUs (AMD EPYC).", "r²SCAN+rVV10 forces at displaced structures, for vibrations, in the DFT code (67 atoms): 1,695 s on 8 vCPUs (AMD EPYC).", "r²SCAN+rVV10 single point, 4 runs (67 atoms): 369 to 1,296 s each on 8 vCPUs (AMD EPYC, Intel Xeon).", "rev-vdW-DF2 relaxation, 2 runs (67 atoms): 140 to 182 s each on 8 vCPUs (AMD EPYC).", "rev-vdW-DF2 single point, 2 runs (67 atoms): 89 to 123 s each on 8 vCPUs (AMD EPYC, Intel Xeon).", "vdW-DF2 relaxation, 2 runs (67 atoms): 131 to 210 s each on 8 vCPUs (AMD EPYC).", "vdW-DF2 single point, 2 runs (67 atoms): 98 to 155 s each on 8 vCPUs (AMD EPYC, Intel Xeon)."]}